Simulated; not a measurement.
{"what": "the Si 2p and O 1s XPS lines at a defect", "defect": "a vacancy of O", "place": "5.6 Å into the amorphous SiO₂ from interface 2, strained Si₀.₅Ge₀.₅(001) under SiO₂", "stack": "SiO₂ on strained Si₀.₅Ge₀.₅(001)", "series": ["XPS lines: the O vacancy in a stack of SiO₂ on strained Si₀.₅Ge₀.₅(001), by its depth at interface 2, strained Si₀.₅Ge₀.₅(001) under SiO₂"], "model": "The clean cell has 208 atoms and is 10.9 × 10.9 Å in the plane. It repeats 18 Å of Si₀.₅Ge₀.₅ and 12 Å of amorphous SiO₂, with no vacuum. In the plane the Si₀.₅Ge₀.₅ has r²SCAN's lattice constant of Si (a = 5.444 Å). The alloy is ordered, but its atoms that bond to the film's anions are all Si, and so are those that bear H. Its band edges are those of a 16-atom cell, which in r²SCAN lay within 0.06 eV (about 10% of the gap) of the mean of six random 64-atom ones. The film is one small, fully bonded network of about 2.2 g/cm³, which stands in for the glass. The channel's atoms with one, two and three bonds to O number 2, 5 and 2 at interface 1, and 2, 5 and 0 at interface 2. The cell has the bonds of a model of SiO₂ on Si(001). That is one of 48 networks that were annealed by switching bonds under a model of springs, with six H atoms on chosen sorts of site. The learned potential PET-MAD relaxed the lowest, and r²SCAN chose among eight for a low energy, a clean gap, a small field in the channel and a usual density. The cell was aged until 47 anneals and pushes with PET-MAD proposed nothing that r²SCAN put 0.01 eV lower. r²SCAN then relaxed its atoms and its period. A real interface has many local structures, and this is only one. The disorder of so small a cell leaves a built-in field of about 0.5 V/nm in the film, in HSE06, which shifts its levels with depth.", "method": "XPS binding energies by ΔSCF in VASP 6.6.1, with plane waves to 420 eV and PAW potentials, in the screened hybrid HSE06, the meta-GGA r²SCAN and the GGA PBEsol, each self-consistent. A binding energy is the total energy with one core electron taken from one atom, less the ground state's, with the atoms held. The valence electrons relax about the hole. The hole is spherical and has no spin, and the other core electrons are frozen, so there are no multiplets, spin–orbit splittings, satellites or widths. The structures were relaxed beforehand in our DFT code's HSE06. The runs have the one k-point (¼, ¼, ¼). The electron leaves the cell, and the hole's periodic images are removed by this study's own solution of Komsa and Pasquarello's model, with the layers' calculated optical permittivities. That leaves a lone hole at its nearest interface, with the thick layer on each side going on for ever, and with any layer of under 8.5 Å between them as it is. No layer has free carriers. The defect has the lowest form that a search found near its site, from starts that were built by rule or proposed by learned potentials. It's named as it was built, and its bonds show what it became. Only a few of the added and near atoms have a hole. Most near ones were picked for a bond to an added atom or for the largest change of their potential in our DFT code, so they aren't typical. Each charge has the spin that a search for lower electronic states found in our DFT code, and keeps it with the hole. Of the charges that stayed at the defect, those given are up to three that HSE06 has lowest as the Fermi level crosses the gap of Si₀.₅Ge₀.₅, with the one at its top, and the neutral one of a bare O vacancy. None under −4 was tried, and those over +4 only for some impurities and added protons. The defect's own images are removed by that model too, with static permittivities, and its cell is lined up with the clean stack at the far atoms. The PAW files are Ge_d_GW, H, O and Si_GW. VASP's warning from BRMIX comes once, as a charged cell's run starts from neutral atoms' densities, and is harmless there. Where mixing didn't settle, a run went on by direct minimisation, and any error from FEXCP is that first try's.", "known_errors": "Against measurements, this study's HSE06 values (r²SCAN's at metals) were off on average by 0.32 eV (28.4%) in 55 shifts of atoms at interfaces or defects (with the right sign in 50 of the 51 of 0.3 eV or more), 0.33 eV (12.1%) in 16 shifts between layers (with the right sign in 16 of the 16 of 0.3 eV or more) and 0.42 eV (42% of a typical shift of 1 eV) in 38 lines counted from another element's or from a metal's Fermi level. Our marks are 25% with nine right signs in ten for each of the first two groups, and 0.5 eV for the third. By those, the first misses. Without GeO₂'s values, whose miss led us to change Ge's PAW file, the first group was 0.29 eV (26.6%) off, and the first misses. 49 more measured values have no calculated one. A measured peak's assignment to a bonding is itself often inferred, and some were measured on another shell, as Ga's and Ge's 3d. Of the shifts in the first two groups, Si's 36 were 0.20 eV (10.8%) off; O's 12 were 0.50 eV (32.1%) off. As a test of the frozen core, HSE06's shifts between gas molecules were set against all-electron ΔSCF in PySCF: Si 2p was, on average over 5 shifts, 0.26 eV (12%) too large; O 1s was, on average over 15 shifts, 0.02 eV (1%) off. In r²SCAN, a cell of twice the area moved six shifts in three clean stacks by up to 0.04 eV (4% of a shift of 1 eV), and a 4 × 4 mesh of k-points by up to 0.01. A shift between two layers includes this model's interface dipole. Its error can only be judged from the band offsets, which have the functional's own error too. In our DFT code's HSE06 its barrier for electrons from Si₀.₅Ge₀.₅ into amorphous SiO₂, as a mean over its interfaces, is 0.70 eV (23%) under one laboratory's measurement. Over this study's defects the size checks average 0.02, 0.03 and 0.07 eV at charges 0, ±1 and ±2 (about 9, 3 and 6% of the initial-state changes), though far-reaching forms have none. At ±3 and ±4, where few have one, the correction for the defect's images averages 0.4 eV (25%). No higher charge has one, so those are the least sure. ", "notes": ["A hole and its periodic images can pull an empty level under the filled ones, and the lowest state then has electrons in that level, which sudden photoemission need not put there. Where that happened or was likely, or the run didn't settle, the value is instead that of the state which direct minimisation reaches from the ground state's orbitals, with no empty bands, of which VASP warns. That is so in PBEsol for Si132 in charge 0 and Si141 in charge 0."], "conventions": "A shift is positive where the binding energy is higher, and counts from a layer's mean line in the clean stack: Si 2p from that of the Si₀.₅Ge₀.₅ and O 1s from that of the amorphous SiO₂. A mean line is that of the layer's regular inner atoms, with their mean initial state and the mean screening of up to three of them. A shift's initial-state part is that of the core's Kohn–Sham level in the ground state, and its final-state part is the rest, which comes from how the hole is screened. Each binding energy is calculated as a difference from the same line in a gas, and put on an absolute scale by the measured Si 2p at 107.3 eV in SiH₄ (as given in Ozaki, arXiv:1607.05544, 2016) and O 1s at 539.9 eV in H₂O (as given in Huang, J. Chem. Theory Comput., 20, 7990, 2024). A shift uses no measured value. The valence edge of Si₀.₅Ge₀.₅ is its bulk's, at the layer's middle in the clean stack, in each functional's own bands, and a crystal's includes spin–orbit coupling. Its distance from this cell's last filled level is our DFT code's, with r²SCAN's for PBEsol. A measurement from the Fermi level is higher by that level's height over the edge. An IAO charge is an atom's charge in our DFT code's intrinsic atomic orbitals, in HSE06, without the hole. Atoms keep their numbers in the clean stack. A depth counts from the plane that divides two layers, which an interface's own atoms can lie on either side of. Both interfaces are strained Si₀.₅Ge₀.₅(001) under SiO₂. Added atoms follow the last. A change is an atom's binding energy with the defect, less its own in the clean stack. Places in Å count from the defect's centre, with z across the layers. A size check is what a cell of twice the area, relaxed again, would add to a line's initial-state part, going by the potential at that atom in our DFT code's HSE06. The values don't include it.", "mean_lines_of_the_clean_stack": [{"line": "Si 2p", "layer": "Si₀.₅Ge₀.₅", "inner_atoms": 36, "of_which_a_hole_counts_in_the_mean": 1, "shift_eV": "the zero", "Si 2p binding energy from the valence edge of Si₀.₅Ge₀.₅, eV": {"HSE06": 99.67, "r²SCAN": 99.78, "PBEsol": 100.07}, "standard_deviation_of_their_initial_state_shifts_in_PBEsol_eV": 0.07, "slope_of_the_layer's_initial_state_shifts_along_z_in_PBEsol_eV_per_nm": -0.03, "part of the line that is screening by the other layers, in the continuum model, eV": 0.02}, {"line": "Si 2p", "layer": "amorphous SiO₂", "inner_atoms": 17, "of_which_a_hole_counts_in_the_mean": 3, "shift_eV": {"HSE06": 4.2, "r²SCAN": 4.3, "PBEsol": 3.9}, "Si 2p binding energy from the valence edge of Si₀.₅Ge₀.₅, eV": {"HSE06": 103.86, "r²SCAN": 104.08, "PBEsol": 103.98}, "standard_deviation_of_their_initial_state_shifts_in_PBEsol_eV": 0.23, "slope_of_the_layer's_initial_state_shifts_along_z_in_PBEsol_eV_per_nm": 0.69, "part of the line that is screening by the other layers, in the continuum model, eV": -0.24}, {"line": "O 1s", "layer": "amorphous SiO₂", "inner_atoms": 28, "of_which_a_hole_counts_in_the_mean": 3, "shift_eV": "the zero", "O 1s binding energy from the valence edge of Si₀.₅Ge₀.₅, eV": {"HSE06": 532.85, "r²SCAN": 533.13, "PBEsol": 533.27}, "standard_deviation_of_their_initial_state_shifts_in_PBEsol_eV": 0.15, "slope_of_the_layer's_initial_state_shifts_along_z_in_PBEsol_eV_per_nm": 0.69, "part of the line that is screening by the other layers, in the continuum model, eV": -0.24}], "the_same_atoms_in_the_clean_stack": [{"atom": "Si132", "place": "5.9 Å into the amorphous SiO₂ from interface 1", "bonds_angstrom": {"O182": 1.612, "O180": 1.618, "O158": 1.619, "O193": 1.625}, "iao_charge": 1.85, "Si 2p shift, eV": {"HSE06": 4.17, "r²SCAN": 4.26, "PBEsol": 3.88}, "parts_of_PBEsol's_shift_eV": {"initial_state": 1.46, "final_state": 2.42}}, {"atom": "Si141", "place": "5.5 Å into the amorphous SiO₂ from interface 2", "bonds_angstrom": {"O149": 1.605, "O150": 1.615, "O182": 1.616, "O163": 1.631}, "iao_charge": 1.86, "Si 2p shift, eV": {"HSE06": 4.33, "r²SCAN": 4.43, "PBEsol": 4.04}, "parts_of_PBEsol's_shift_eV": {"initial_state": 1.58, "final_state": 2.46}}, {"atom": "O181", "place": "2.6 Å into the amorphous SiO₂ from interface 2", "bonds_angstrom": {"Si133": 1.626, "Si128": 1.63}, "bond_angles_degrees": [134], "iao_charge": -0.92, "O 1s shift, eV": {"HSE06": -0.1, "r²SCAN": -0.11, "PBEsol": -0.13}, "parts_of_PBEsol's_shift_eV": {"initial_state": 0.2, "final_state": -0.33}}], "with_the_defect": [{"charge": "0", "net_spin_moment_mu_B": 0, "Fermi levels at which our DFT code's HSE06 has it lowest of the charges that stayed at the defect, in eV over the valence edge of Si₀.₅Ge₀.₅ where that layer comes nearest, in a gap of 0.74 eV": [0.0, 0.74], "place": "5.6 Å into the amorphous SiO₂ from interface 2", "new_bonds_angstrom": {"Si132–Si141": 2.47}, "atoms_with_a_hole": [{"atom": "Si132", "which": "1.4 Å from the defect's centre", "place": "5.9 Å into the amorphous SiO₂ from interface 1", "bonds_angstrom": {"O158": 1.632, "O180": 1.64, "O193": 1.647, "Si141": 2.466}, "iao_charge": 1.39, "Si 2p shift, eV": {"HSE06": 3.59, "r²SCAN": 3.64, "PBEsol": 3.34}, "parts_of_PBEsol's_shift_eV": {"initial_state": 1.41, "final_state": 1.93}, "change_eV": {"HSE06": -0.58, "r²SCAN": -0.63, "PBEsol": -0.53}, "parts_of_PBEsol's_change_eV": {"initial_state": -0.04, "final_state": -0.49}, "size_check_eV": -0.01}, {"atom": "Si141", "which": "1.3 Å from the defect's centre", "place": "5.6 Å into the amorphous SiO₂ from interface 2", "bonds_angstrom": {"O149": 1.62, "O150": 1.633, "O163": 1.655, "Si132": 2.466}, "iao_charge": 1.42, "Si 2p shift, eV": {"HSE06": 3.77, "r²SCAN": 3.82, "PBEsol": 3.52}, "parts_of_PBEsol's_shift_eV": {"initial_state": 1.54, "final_state": 1.98}, "change_eV": {"HSE06": -0.56, "r²SCAN": -0.62, "PBEsol": -0.52}, "parts_of_PBEsol's_change_eV": {"initial_state": -0.04, "final_state": -0.48}, "size_check_eV": -0.01}, {"atom": "O181", "which": "4.0 Å from the defect's centre", "place": "2.6 Å into the amorphous SiO₂ from interface 2", "bonds_angstrom": {"Si133": 1.631, "Si128": 1.636}, "bond_angles_degrees": [134], "iao_charge": -0.92, "O 1s shift, eV": {"HSE06": -0.05, "r²SCAN": -0.06, "PBEsol": -0.09}, "parts_of_PBEsol's_shift_eV": {"initial_state": 0.28, "final_state": -0.37}, "change_eV": {"HSE06": 0.05, "r²SCAN": 0.05, "PBEsol": 0.04}, "parts_of_PBEsol's_change_eV": {"initial_state": 0.08, "final_state": -0.04}, "size_check_eV": 0.0}], "near_atoms_angstrom": {"Si141": [0.64, -1.08, -0.03], "Si132": [-0.85, 0.73, -0.78], "O150": [1.88, -0.79, 0.99], "O180": [-1.78, 1.57, 0.29], "O149": [1.37, -1.42, -1.44], "O163": [-0.18, -2.43, 0.46], "O158": [-1.88, -0.18, -1.66], "O193": [-0.13, 1.89, -1.71], "Si136": [2.88, -0.23, 2.13], "O165": [2.2, 1.18, 2.59], "Si122": [1.4, -2.28, -2.8], "O194": [1.46, 3.41, 1.19], "O202": [-1.86, -1.04, 3.31], "O181": [-1.98, 1.68, 3.02], "Si119": [-3.15, 2.43, 0.27], "Si127": [-2.43, -0.32, -3.18], "Si140": [-0.36, -3.76, 1.39]}, "PBEsol's initial-state changes of the near atoms' lines, with no hole, eV": {"Si141 2p": -0.04, "Si132 2p": -0.04, "O150 1s": 0.09, "O180 1s": 0.09, "O149 1s": 0.03, "O163 1s": 0.04, "O158 1s": 0.01, "O193 1s": 0.05, "Si136 2p": 0.14, "O165 1s": -0.03, "Si122 2p": 0.0, "O194 1s": 0.04, "O202 1s": 0.05, "O181 1s": 0.08, "Si119 2p": 0.12, "Si127 2p": 0.0, "Si140 2p": 0.13}}], "agreement_of_the_functionals_on_the_changes": {"margin": 0.1, "all methods": {"on_each_atom's_sign": {"agree": 2, "disagree": 0, "too_close_to_tell": 1}, "on_each_pair's_order": {"agree": 2, "disagree": 0, "too_close_to_tell": 1}}, "r²SCAN against HSE06": {"on_each_atom's_sign": {"agree": 2, "disagree": 0, "too_close_to_tell": 1}, "on_each_pair's_order": {"agree": 2, "disagree": 0, "too_close_to_tell": 1}, "mean_difference": -0.0367, "mean_absolute_difference_as_percent_of_the_mean_size": 9.2, "mean_absolute_difference_in_changes_between_atoms_as_percent_of_their_mean_size": 9.5}, "PBEsol against HSE06": {"on_each_atom's_sign": {"agree": 2, "disagree": 0, "too_close_to_tell": 1}, "on_each_pair's_order": {"agree": 2, "disagree": 0, "too_close_to_tell": 1}, "mean_difference": 0.0267, "mean_absolute_difference_as_percent_of_the_mean_size": 8.4, "mean_absolute_difference_in_changes_between_atoms_as_percent_of_their_mean_size": 9.5}}, "median minutes for one hole on 32 CPUs, with each functional starting from the last one's orbitals": {"PBEsol": 2.9, "r²SCAN": 3.9, "HSE06": 21.5}, "run_times": ["single points of the ground state in VASP, in PBEsol, then r²SCAN, then HSE06, 2 runs (207 to 208 atoms): 1,834 to 2,556 s each on 32 vCPUs (AMD EPYC).", "single points with a core hole in VASP, in PBEsol, then r²SCAN, then HSE06, 12 runs (207 to 208 atoms): 1,509 to 2,928 s each on 32 vCPUs (AMD EPYC, Intel Xeon).", "single points with a core hole and no empty bands in VASP, from PBEsol's ground state, in PBEsol, 2 runs (207 atoms): 287 to 330 s each on 32 vCPUs (AMD EPYC, Intel Xeon)."]}